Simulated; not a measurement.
{"formula": "La12ScIn3", "space_group": "P4/mmm", "property": "relaxed structure and formation energy", "method": {"name": "r²SCAN", "program": "dft", "known_error": "On alloys and other crystals with few anions or none in our tests, it missed measured formation enthalpies by 0.05 eV per atom and volumes by 1.5% on average. Its competing phases and elements may have used any of our builds. Put on one zero, their energies agreed within 0.13 meV per atom in nine of ten, but about one magnetic run in fifty ended in another state."}, "notes": ["A learned potential took the relaxation's first steps, and DFT finished it. No distortion of lower symmetry was looked for, except any that an order of spins or orbitals brings, so the crystal may be unstable against one.", "The hull is built from a list of measured and predicted phases of these elements, in the same method. Most of those were relaxed by a learned potential and then loosely by DFT, which in a few left the potential's cell as it was.", "In our tests the cohesive energies of 22 transition metals missed by 0.4 eV per atom on average, and a compound carries its elements' errors in proportion.", "The states at the Fermi level are averaged over about 0.1 eV.", "A label such as La1 counts that element's sites, in the structure's order.", "The formation energy is relative to double hcp La, hcp Sc (ferromagnetic in r²SCAN, unlike the real metal; the moments lower that metal by about 40 meV per Sc atom) and tetragonal In.", "Our list of phases has no other structure of this formula, so none was compared.", "r²SCAN can give a metal moments that are too large, or that the real one lacks, and can choose the wrong order."], "values": {"formation_energy_eV_per_atom": -0.271, "energy_above_hull_meV_per_atom": 22, "cohesive_energy_eV_per_atom": 3.92, "band_gap_eV": 0.0, "states_at_fermi_level_per_eV_per_atom": 1.19, "unenhanced_sommerfeld_coefficient_mJ_per_K2_per_mol_of_atoms": 2.81, "density_g_per_cm3": 6.42, "volume_Å3_per_atom": 33.24, "magnetic_order": "ferrimagnetic", "kind_of_order_is_decided_in_this_method": true, "net_moment_μB_per_formula_unit": 0.36, "dimensions_of_bonding": 3, "is_polar": false, "nearest_neighbours_Å": {"La–In": 3.57, "La–La": 3.59, "La–Sc": 3.61}, "neighbours": {"La1": "4 Sc at 3.61 Å and 8 La at 3.65 Å [cuboctahedron]", "La2, La3 and La5": "8 La at 3.59 to 3.61 Å and 4 In at 3.57 to 3.61 Å [cuboctahedron]", "La4": "8 La (2 at 3.59, 4 at 3.61 and 2 at 3.65 Å), 2 In at 3.63 Å and 2 Sc at 3.65 Å [cuboctahedron]", "Sc": "12 La (4 at 3.61 and 8 at 3.65 Å) [cuboctahedron]", "In1 and In2": "12 La at 3.57 to 3.63 Å [cuboctahedron]"}, "lowest_mixture_of_other_formulas": [{"formula": "La3In", "space_group": "P6_3/mmc", "share_of_atoms": 0.75, "formation_energy_eV_per_atom": -0.392, "structure_is_by_analogy": true}, {"formula": "La", "share_of_atoms": 0.188}, {"formula": "Sc", "share_of_atoms": 0.062}], "energy_above_that_mixture_meV_per_atom": 22}, "structure": {"cell": {"a": 5.099, "c": 20.455}, "sites": [["La", "1a", 0, 0, 0], ["La", "1b", 0, 0, 0.5], ["La", "2g", 0, 0, 0.2513], ["La", "4i", 0, 0.5, 0.1274], ["La", "4i", 0, 0.5, 0.376], ["Sc", "1c", 0.5, 0.5, 0], ["In", "1d", 0.5, 0.5, 0.5], ["In", "2h", 0.5, 0.5, 0.2535]], "relaxed_in": "r²SCAN", "before_relaxation": {"source": "a calculated one from the Alexandria database", "space_group": "P4/mmm", "cell": {"a": 5.071, "c": 20.408}, "sites": [["La", "1a", 0, 0, 0], ["La", "1b", 0, 0, 0.5], ["La", "2g", 0, 0, 0.2513], ["La", "4i", 0, 0.5, 0.1265], ["La", "4i", 0, 0.5, 0.3757], ["Sc", "1c", 0.5, 0.5, 0], ["In", "1d", 0.5, 0.5, 0.5], ["In", "2h", 0.5, 0.5, 0.2526]]}}, "notes_on_the_results": {"notes": ["The La₃In in the mixture lies 6 meV per atom below a measured form, which is in space group Pm-3m (COD 1538828)."]}, "run_times": {"relaxation_and_ground_state": ["The learned potential PET-MAD, first guess at the structure, which DFT may not use (16 atoms): 12 s on 4 vCPUs (AMD EPYC).", "r²SCAN single point, 3 runs (16 atoms): from 15 s (64 k-points, light settings) to 61 s (32 k-points, spin-polarised) on 4 vCPUs (AMD EPYC), summing to 2.3 min.", "r²SCAN single point, 9 runs (spin-polarised): from 19 s (16 atoms, 100 k-points, light settings) to 2.6 min (32 atoms, 50 k-points, light settings) on 16 vCPUs (AMD EPYC), summing to 9.5 min.", "r²SCAN relaxation, 4 runs (spin-polarised): from 85 s (16 atoms, 72 k-points, 5 steps) to 10 min (32 atoms, 243 k-points, 4 steps) on 16 vCPUs (AMD EPYC), summing to 18 min.", "r²SCAN single point with band energies, 2 runs (32 atoms, 243 k-points, bands at 49 k-points, spin-polarised): 7.8 to 18 min each on 16 vCPUs.", "r²SCAN single point with band energies (32 atoms, 243 k-points, bands at 49 k-points, spin-polarised): 21 min on 16 vCPUs (AMD EPYC).", "r²SCAN single point with band energies (32 atoms, 243 k-points, bands at 49 k-points, spin-polarised): 54 min on 32 vCPUs (AMD EPYC).", "Together these used 49 vCPU-hours."]}}